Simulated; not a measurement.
{"material": "amorphous Nb₆₀Ti₁₉Hf₁₃Zr₈ oxide", "family": "optical oxide films and glasses", "design": {"base": "Nb", "second": "Hf", "second_percent": 13, "third": "Ti", "third_percent": 19, "fourth": "Zr", "fourth_percent": 8}, "nominal_atomic_percent": {"Hf": 3.94, "Nb": 18.18, "O": 69.7, "Ti": 5.76, "Zr": 2.42}, "method": "The learned potential PET-MAD-S 1.6 cooled 6 melts of about 99 atoms (starting temperature 3400 to 3800 K) at 75 to 84 K/ps, with its pressure corrected to DFT's, to 45% of their starting temperature, and then to 300 K in a few ps. r²SCAN+rVV10 then relaxed each glass's atoms and volume at 0 K. Springs kept the hot anions from pairing. So fast a quench leaves more disorder than a real glass has, and the composition may really crystallise or unmix. VASP then calculated the cells in r²SCAN+rVV10 at one k-point, without spin. A learned potential proposes how the ions follow a strain or a field, and directions in which it slides are pinned. That can leave one cell's modulus a fifth too high. The moduli are Voigt's averages, an upper bound. Neighbours are counted within 1.32 times the cation's usual distance to its three nearest anions, and their means are over the cations. The mean bond length averages each kind of bond's median. The formation energy is from the elements' crystals and molecules, with no correction. The electrons' responses are plain r²SCAN's. The spectrum is of independent electrons on a finer mesh, with the empty bands raised by HSE06's shift. Tauc's line is fitted where α is 30,000 to 200,000 per cm, and no gap is given where it ends well below the cells' lowest transitions. The index is at 633 nm, from ε∞ in a finite field, with that spectrum's dispersion.", "check_against_measurements": {"summary": "Against measurements on dense films and bulk glasses of oxides and oxynitrides, this method's mean error, and its root-mean-square error in a change, were: density 1% low and 5% (45 cases); Young's modulus 18% low and 21% (29 cases); index 1% high and 3% (34 cases); dielectric constant κ 3% low and 37% (76 cases); Tauc gap 13% low and 23% (31 cases, and 1 with no value). Over amorphous materials of all sorts, they were 1% high and 2% for 50 bond lengths, and 1% high and 13% for 53 coordination numbers. No formation energy or thermal conductivity was compared.", "properties": {"density": {"bar": "met", "least_change_taken_as_resolved": "12%"}, "Young's modulus": {"bar": "missed, with an error in a change of 21% (23% among films), against a bar of 11% and 64% for predicting no change", "least_change_taken_as_resolved": "26%"}, "refractive index": {"bar": "missed, with an error in a change of 4.1% among films, against a bar of 3.5% and 19% for predicting no change", "least_change_taken_as_resolved": "7%"}, "dielectric constant κ": {"bar": "missed, with an error in a change of 37% (45% among films), against a bar of 15% and 90% for predicting no change", "least_change_taken_as_resolved": "57%"}, "Tauc gap": {"bar": "missed, with an error in a change of 23%, against a bar of 9% and 39% for predicting no change", "least_change_taken_as_resolved": "26%"}, "mean bond length": {"bar": "missed, with an error in a change of 2.7% among films, against a bar of 2% and 22% for predicting no change", "least_change_taken_as_resolved": "4%"}, "mean coordination number": {"bar": "missed, with an error in a change of 13% (15% among films), against a bar of 10% and 69% for predicting no change", "least_change_taken_as_resolved": "17%"}}}, "density_g_per_cm3": {"mean": 5.048, "standard_error": 0.077, "cells": 6}, "youngs_modulus_gpa": {"mean": 96.133, "standard_error": 6.833, "cells": 5}, "refractive_index": {"mean": 2.226, "standard_error": 0.017, "cells": 4}, "static_dielectric_constant": {"mean": 22.251, "standard_error": 0.61, "cells": 4}, "tauc_gap_ev": {"mean": 4.223, "standard_error": 0.021, "cells": 4}, "mean_coordination": {"mean": 5.822, "standard_error": 0.085, "cells": 6}, "mean_bond_length_angstrom": {"mean": 1.991, "standard_error": 0.009, "cells": 6}, "formation_energy_ev_per_atom": {"mean": -3.089, "standard_error": 0.005, "cells": 6}, "neighbours": {"Hf": {"O": {"number": 6.375, "median_distance_angstrom": 2.093}}, "Nb": {"O": {"number": 5.759, "median_distance_angstrom": 1.969}}, "O": {"Hf": {"number": 0.37, "median_distance_angstrom": 2.093}, "Nb": {"number": 1.502, "median_distance_angstrom": 1.969}, "Ti": {"number": 0.43, "median_distance_angstrom": 1.903}, "Zr": {"number": 0.229, "median_distance_angstrom": 2.14}}, "Ti": {"O": {"number": 5.235, "median_distance_angstrom": 1.903}}, "Zr": {"O": {"number": 6.786, "median_distance_angstrom": 2.14}}}, "spectrum": {"note": "Near and below the gap it includes the defect states that so fast a quench leaves.", "photon_energy_ev": [3.2, 3.7, 4.2, 4.7, 5.2, 5.7, 6.2, 6.7, 7.2], "epsilon_2": [0.0, 0.0, 0.027, 0.873, 3.115, 5.272, 6.131, 5.96, 5.615]}, "notes_on_the_results": {"remarks": ["Cell 2 gave no elastic constants. They came out unstable, which this method's noise can cause.", "HSE06's highest filled and lowest empty levels at Γ, which may be a defect's, lie 4.31, 4.06, 4.29, 4.39 eV apart in the cells. It puts the six levels on each side of the gap 1.10 eV further apart, on average, than r²SCAN does.", "Tauc's line is fitted to the cells' mean r²SCAN spectrum of independent electrons, raised by that much, where α is 30,000 to 200,000 cm⁻¹. α first reaches 10,000 cm⁻¹ at 4.40 eV and 100,000 cm⁻¹ at 4.80 eV.", "The cells' own indices are 2.178, 2.248, 2.249, 2.227, and those cells' mean density is 5.077 g/cm³."]}, "run_times": ["melt and quench on the learned potential PET-MAD-S 1.6, 6 runs (99 atoms): 8,394 to 10,618 s each on 4 vCPUs (AMD EPYC).", "r²SCAN+rVV10 relaxation in VASP, 6 runs (99 atoms): 456 to 1,196 s each on 16 vCPUs (AMD EPYC, Intel Xeon).", "r²SCAN response to a field in VASP, 4 runs (99 atoms): 1,679 to 3,039 s each on 16 vCPUs (AMD EPYC, Intel Xeon).", "r²SCAN+rVV10 force constants in VASP, 4 runs (99 atoms): 664 to 1,427 s each on 16 vCPUs (AMD EPYC, Intel Xeon).", "r²SCAN+rVV10 elastic constants in VASP, 5 runs (99 atoms): 1,043 to 1,799 s each on 16 vCPUs (AMD EPYC, Intel Xeon).", "HSE06 levels in VASP, 4 runs (99 atoms): 218 to 399 s each on 16 vCPUs (AMD EPYC, Intel Xeon).", "r²SCAN optical spectrum in VASP, 4 runs (99 atoms): 637 to 781 s each on 16 vCPUs (AMD EPYC, Intel Xeon).", "r²SCAN+rVV10 elastic constants in VASP, with no result: 981 s on 16 vCPUs (Intel Xeon)."]}